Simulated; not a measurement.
{"formula": "NaBaLaCl6", "space_group": "P-31c", "property": "effective masses", "method": {"name": "r²SCAN+rVV10 without spin–orbit coupling or phonons, as the bare bands' conductivity masses, averaged over each edge's carriers at 300 K", "program": "The DFT code and BoltzTraP2 26.3.1"}, "notes": ["A carrier's mass is the harmonic mean over directions.", "The distance to the next band is the least at one k-point, among the states within 0.1 eV of the edge.", "A density-of-states mass gives the effective density of states at 300 K, and can lie under the conductivity mass where a band isn't parabolic.", "Values are capped at 50 mₑ. A heavier mass is only rough, and the interpolation's noise can make it far too light.", "Coordinates of k are in the reciprocal axes of the conventional cell.", "The remaining notes are on the crystal's structure and ground state.", "The gap of a halide in r²SCAN+rVV10 is typically 25 to 35% too narrow, by our tests."], "caution": "Some of these results are doubtful; see the notes after them.", "values": {"electron_mass_mₑ": "over 50", "electron_masses_by_direction_mₑ": {"in the ab plane": "over 50", "along c": "over 50"}, "electron_density_of_states_mass_mₑ": 41, "effective_density_of_conduction_states_at_300_K_per_cm3": 6.6e+21, "conduction_bottom_at": "M", "distance_to_the_next_conduction_band_eV": 0.0, "hole_mass_mₑ": 8.3, "hole_masses_by_direction_mₑ": {"in the ab plane": 19, "along c": 3.9}, "hole_density_of_states_mass_mₑ": 15, "effective_density_of_valence_states_at_300_K_per_cm3": 1.5e+21, "valence_top_at": "near k = (0.28, 0, 0)", "distance_to_the_next_valence_band_eV": 0.0}, "structure": {"cell": {"a": 7.142, "c": 13.08}, "sites": [["Na", "2c", "1/3", "2/3", 0.25], ["Ba", "2b", 0, 0, 0], ["La", "2d", "2/3", "1/3", 0.25], ["Cl", "12i", -0.0025, 0.3549, 0.6312]], "relaxed_in": "r²SCAN+rVV10", "starting_structure": "a calculated one from the Alexandria database"}, "ground_state": {"method": "r²SCAN+rVV10", "program": "dft", "energy_above_hull_meV_per_atom": 106, "magnetic_order": "none"}, "notes_on_the_results": {"notes": ["The conduction band comes within 0.02 eV of its bottom at a point near k = (0.28, 0, 0) too.", "Electrons, whose edge lies at M: 1100 mₑ in the ab plane and 930 along c, with a harmonic mean of 1000. Their band comes within 0.02 eV of that edge at a point near k = (0.28, 0, 0), where the gap counts as direct. Their density-of-states mass, with all bands and valleys, is 40.9 mₑ. At the edge's own wavevector, the next band lies 0.01 eV higher. Among the states within 0.1 eV of the edge, that vertical distance falls to zero.", "HSE06 puts a band edge in another valley, so the masses may differ from these."], "on_the_method": {"known_error": "We have no test on bands as narrow as its electrons' and holes', whose masses depend strongly on the functional, and whose real carriers often hop as small polarons."}}, "run_times": {"this_property": ["r²SCAN+rVV10 single point with band energies, 5 runs (18 atoms, 32 k-points): from 5 s (bands at 24 k-points) to 43 s (bands at 320 k-points) on 16 vCPUs, summing to 1.9 min.", "r²SCAN+rVV10 single point with band energies (18 atoms, 32 k-points, bands at 2 k-points): 15 s on 4 vCPUs (Intel Xeon).", "BoltzTraP2, band interpolation and Boltzmann transport (18 atoms, 29 bands, 310 irreducible k-points): 9 s on 4 vCPUs (AMD EPYC).", "Together these used 33 vCPU-minutes."]}}